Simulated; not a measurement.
{"layers_of": "PF3", "formula": "PF3", "series": "Only the coverage changes.", "face": "δ-Ni₂Si(100)", "about": "Part of a network of reactions for the thermal atomic layer deposition of Ni2Si on itself. The slab was cut from the crystal at rev-vdW-DF2's lattice (a = 5.016, b = 3.715, c = 7.040 Å), and is 6.9 Å thick, with its lowest 44% of atoms held and Ni outermost. In rev-vdW-DF2 it had the lowest surface energy, by only 1 to 3%, of 57 endings of 9 low-index faces that aren't polar, each in its smallest cell, at chemical potentials midway between those of the film's equilibria with its two neighbouring solids. In rev-vdW-DF2's tests of this slab with Cl, CO and an adatom, a finer k-mesh than the energies' moved an energy of adsorption by up to 0.007 eV (0.5%), a wider cell (where the site was the same) by 0.009 eV (0.7%), and more held layers by 0.07 eV (5.0%), where the percentages are of those energies' mean size. The film is taken to be this form of the crystal, though it may grow in another, or be amorphous.", "method": "Plane-wave PAW DFT in our DFT code. rev-vdW-DF2 made the structures and vibrations, from starts that learned potentials proposed, and r²SCAN+rVV10, optB88-vdW and RPBE are single points on those structures. optB88-vdW is close kin to rev-vdW-DF2, so their agreement shows little. RPBE has no dispersion, so it binds large fragments too weakly, to the slab and to each other. A star marks what is adsorbed. Energies are electronic, with no zero-point energy unless they say so. PET-MAD ran with D3 dispersion. The slab is Ni48Si24, with its lowest 32 atoms held, in a cell of 1.05 nm² by 22.5 Å, with a dipole correction. Its k-mesh is 2×2 shifted for structures and 3×3 for energies, which are extrapolated from a Gaussian smearing of 0.2 eV. Each energy had a search for lower electronic states. rev-vdW-DF2's also tested for a magnet, and the other methods have spin only where it found one. Each layer is the lowest that was found with every copy whole and touching the slab, and with no atom of the slab over about 1.8 Å from its site. It has to repeat with the cell, so an order that doesn't fit is missed. Copies may not come within bonding distance, of about 1.25 single bonds, except by metal, Si or B atoms, or as bare P. Nothing here tests a layer against breaking up, or against a compound of the film.", "known_errors": ["Against 9 binding energies of H, O and small molecules on Ru, Rh and Ir, derived from measurements, the mean absolute error was 0.33 eV (29% of the mean size) in rev-vdW-DF2, 0.49 (43%) in r²SCAN+rVV10, 0.33 (29%) in optB88-vdW and 0.29 (25%) in RPBE. In rev-vdW-DF2, all of them were too strong. RPBE's error is mostly that of NH₃ and two alkanes, which it binds too weakly or not at all. In rev-vdW-DF2, 7 differences between them of over 0.2 eV (0.61 on average) were 25% off, and 100% had the right sign. So rev-vdW-DF2 missed our pass mark (0.2 eV and 25%, with differences under 50% off and 85% right in sign). Trends between faces are barely tested. No measured case had a halogen, a precursor or a large ligand, or was on Mo or a compound.", "Against the 7 densest layers seen in vacuum on Ru and Rh, the mean absolute error was 0.10 of a layer (17% of the mean size) in rev-vdW-DF2, 0.14 (23%) in r²SCAN+rVV10, 0.10 (17%) in optB88-vdW and 0.08 (14%) in RPBE. Ours end where one more molecule binds by under 30 kT, partly at assumed temperatures, and Cl's and Br's were 56% and 31% too dense in rev-vdW-DF2, though slow sticking may limit the measured ones. Against 2 measured falls of binding with coverage on Ru, the mean absolute error was 0.18 eV (41% of the mean size) in rev-vdW-DF2, 0.15 (34%) in r²SCAN+rVV10, 0.18 (40%) in optB88-vdW and 0.07 (16%) in RPBE. So rev-vdW-DF2 met our pass mark (20% in the layers, and 0.2 eV and 50% in the falls). No measured case was of a large ligand, or on Mo or a compound.", "For 42 random fragments and faces, a search twice as long from another seed differed by 0.010 eV a copy on average over 216 counts (4% of their mean change with coverage), and 0.24 at worst, where no atom of the slab had moved by over 0.8 Å. Where one had, it was 0.037 eV a copy on average over 69 counts (11% of their mean change with coverage), and 0.23 at worst.", "In 54 random cases with no spin in the narrower cells, VASP's r²SCAN+rVV10 gave the changes in a copy's mean energy with coverage within 0.011 eV of this program's on average (2.4% of their mean size), and 0.05 eV at worst."], "search": "At each count the learned potential PET-MAD began 64 to 96 relaxations, of ordered and random arrangements and of changes to the lowest. Another learned potential also ranked the lowest, with short anneals. DFT relaxed up to 5 of each count, and a lower one may exist.", "reaction": "PF3(g) → PF3*", "how_to_read": "A further copy's energy is the mean for those added since the row before. Structures have z from the clean slab's highest atom. Only the last listed copy vibrates, with everything else still, and it needn't be a typical one.", "clean_face_in_rev-vdW-DF2": {"sides_Å": [[10.24, 0.0], [-0.55, 10.22]], "repeats_of_its_smallest_cell": 4, "work_function_eV": 4.95, "highest_atoms_Å": "Ni 7.19 0.84 -2.36; Ni 4.50 3.40 -2.36; Ni 9.34 8.51 -2.36; Ni 1.80 5.95 -2.36; Ni 5.19 6.83 -1.86; Ni 2.49 9.38 -1.86; Ni 7.89 4.27 -1.86; Ni 0.35 1.72 -1.85; Ni 6.86 8.59 -1.33; Ni 4.71 0.92 -1.33; Ni 9.55 6.03 -1.33; Ni 2.01 3.48 -1.33; Si 8.38 10.20 -0.63; Si 6.24 2.53 -0.63; Si 0.85 7.64 -0.63; Si 3.54 5.09 -0.63; Si 4.67 8.98 -0.65; Si 2.52 1.31 -0.65; Si 7.36 6.42 -0.64; Si -0.17 3.87 -0.65; Ni 3.08 7.30 -0.69; Ni 0.39 9.86 -0.69; Ni 5.78 4.75 -0.69; Ni 8.47 2.20 -0.69; Ni 6.74 0.36 0.00; Ni 4.04 2.91 0.00; Ni 8.88 8.02 0.00; Ni 1.34 5.47 0.00"}, "layers": [{"copies": 1, "per_nm²": 1.0, "each_further_copy_eV": {"rev-vdW-DF2": -1.64, "r²SCAN+rVV10": -1.98, "optB88-vdW": -1.63, "RPBE": -1.16, "range": "0.82 eV, 51% of their mean size (0.35 eV without RPBE)", "signs": "agree"}, "in_rev-vdW-DF2": {"copies_by_their_bonds": {"P to 1 Ni": 1}, "bonds_to_the_slab_Å": {"P–Ni": "2.07"}, "mean_bader_charge_e": -0.02, "work_function_eV": 5.18, "largest_move_of_a_slab_atom_Å": 0.08, "the_last_copy's_wavenumbers_cm-1": "21 26 28 173 175 186 343 343 484 816 820 824", "structure_Å": "F 7.06 -1.04 2.89; P 6.69 0.31 2.14; F 7.61 1.28 2.98; F 5.33 0.61 2.89"}}, {"copies": 2, "per_nm²": 1.9, "each_further_copy_eV": {"rev-vdW-DF2": -1.64, "r²SCAN+rVV10": -2.01, "optB88-vdW": -1.63, "RPBE": -1.06, "range": "0.95 eV, 60% of their mean size (0.38 eV without RPBE)", "signs": "agree"}, "mean_of_all_copies_eV": {"rev-vdW-DF2": -1.64, "r²SCAN+rVV10": -1.99, "optB88-vdW": -1.63, "RPBE": -1.11}, "in_rev-vdW-DF2": {"copies_by_their_bonds": {"P to 1 Ni": 2}, "bonds_to_the_slab_Å": {"P–Ni": "2.07 to 2.08"}, "to_the_nearest_other_copy_Å": "3.04", "mean_bader_charge_e": -0.01, "work_function_eV": 5.33, "largest_move_of_a_slab_atom_Å": 0.09, "the_last_copy's_wavenumbers_cm-1": "28 41 46 174 176 185 342 346 483 808 821 827", "structure_Å": "F 5.18 1.10 2.70; P 6.52 0.48 2.12; F 7.53 1.34 2.98; F 6.54 -0.83 3.00; F 10.28 7.08 2.74; P 9.03 7.82 2.13; F 9.08 9.11 3.04; F 7.91 7.03 2.92"}}, {"copies": 3, "per_nm²": 2.9, "each_further_copy_eV": {"rev-vdW-DF2": -1.62, "r²SCAN+rVV10": -2.02, "optB88-vdW": -1.63, "RPBE": -0.99, "range": "1.03 eV, 66% of their mean size (0.40 eV without RPBE)", "signs": "agree"}, "mean_of_all_copies_eV": {"rev-vdW-DF2": -1.63, "r²SCAN+rVV10": -2.0, "optB88-vdW": -1.63, "RPBE": -1.07}, "in_rev-vdW-DF2": {"copies_by_their_bonds": {"P to 1 Ni": 3}, "bonds_to_the_slab_Å": {"P–Ni": "2.08"}, "to_the_nearest_other_copy_Å": "2.93", "mean_bader_charge_e": -0.01, "work_function_eV": 5.45, "largest_move_of_a_slab_atom_Å": 0.09, "the_last_copy's_wavenumbers_cm-1": "42 43 78 175 175 185 340 352 483 811 815 831", "structure_Å": "F 2.22 3.65 2.51; P 3.64 3.08 2.09; F 4.51 4.01 3.02; F 3.62 1.79 3.00; F 9.71 6.24 2.51; P 9.07 7.63 2.09; F 7.78 7.55 3.00; F 9.95 8.55 3.02; F 8.27 0.25 2.84; P 6.87 0.50 2.14; F 6.55 1.88 2.84; F 5.99 -0.43 3.06"}}, {"copies": 4, "per_nm²": 3.8, "each_further_copy_eV": {"rev-vdW-DF2": -1.46, "r²SCAN+rVV10": -1.8, "optB88-vdW": -1.53, "RPBE": -0.76, "range": "1.04 eV, 75% of their mean size (0.34 eV without RPBE)", "signs": "agree"}, "mean_of_all_copies_eV": {"rev-vdW-DF2": -1.59, "r²SCAN+rVV10": -1.95, "optB88-vdW": -1.6, "RPBE": -0.99}, "in_rev-vdW-DF2": {"copies_by_their_bonds": {"P to 1 Ni": 4}, "bonds_to_the_slab_Å": {"P–Ni": "2.07 to 2.08"}, "to_the_nearest_other_copy_Å": "2.94 to 3.03", "mean_bader_charge_e": 0.0, "work_function_eV": 5.49, "largest_move_of_a_slab_atom_Å": 0.43, "the_last_copy's_wavenumbers_cm-1": "43 53 60 173 174 185 340 346 479 800 821 839", "structure_Å": "F 6.69 2.04 2.75; P 6.98 0.61 2.12; F 8.41 0.41 2.75; F 6.16 -0.25 3.16; F 9.44 6.16 2.53; P 8.98 7.61 2.09; F 9.94 8.44 3.03; F 7.67 7.70 2.96; F 2.15 3.37 2.53; P 3.62 2.99 2.09; F 4.39 4.00 3.03; F 3.78 1.69 2.96; F 2.34 6.52 2.70; P 3.23 7.47 1.80; F 2.87 8.83 2.50; F 4.61 7.18 2.50"}}, {"copies": 5, "per_nm²": 4.8, "each_further_copy_eV": {"rev-vdW-DF2": -0.89, "r²SCAN+rVV10": -1.36, "optB88-vdW": -0.98, "RPBE": 0.25, "range": "1.61 eV, 185% of their mean size (0.47 eV without RPBE)", "signs": "differ, but only by RPBE's"}, "mean_of_all_copies_eV": {"rev-vdW-DF2": -1.45, "r²SCAN+rVV10": -1.83, "optB88-vdW": -1.48, "RPBE": -0.74}, "in_rev-vdW-DF2": {"copies_by_their_bonds": {"P to 1 Ni": 5}, "bonds_to_the_slab_Å": {"P–Ni": "2.08 to 2.12"}, "to_the_nearest_other_copy_Å": "2.54 to 2.70", "mean_bader_charge_e": -0.01, "work_function_eV": 5.58, "largest_move_of_a_slab_atom_Å": 0.47, "the_last_copy's_wavenumbers_cm-1": "56 98 122 171 185 187 336 374 486 801 830 852", "structure_Å": "F 6.03 1.87 2.74; P 6.75 0.60 2.13; F 6.10 -0.46 3.08; F 8.13 0.84 2.86; F 1.85 7.25 2.67; P 1.87 5.79 2.08; F 1.14 5.03 3.25; F 3.34 5.45 2.53; F 10.03 9.19 2.74; P 9.04 8.13 2.12; F 9.49 6.86 2.93; F 7.79 8.45 3.02; F 3.49 2.78 3.42; P 3.17 2.19 2.00; F 3.39 0.66 2.34; F 1.59 2.22 2.14; F 5.64 4.36 3.03; P 6.27 5.09 1.79; F 6.07 6.56 2.33; F 7.78 4.86 2.20"}}, {"copies": 6, "per_nm²": 5.7, "each_further_copy_eV": {"rev-vdW-DF2": -0.55, "r²SCAN+rVV10": -1.0, "optB88-vdW": -0.66, "RPBE": 0.66, "range": "1.66 eV, 231% of their mean size (0.45 eV without RPBE)", "signs": "differ, but only by RPBE's"}, "mean_of_all_copies_eV": {"rev-vdW-DF2": -1.3, "r²SCAN+rVV10": -1.7, "optB88-vdW": -1.34, "RPBE": -0.51}, "in_rev-vdW-DF2": {"copies_by_their_bonds": {"P to 1 Ni": 6}, "bonds_to_the_slab_Å": {"P–Ni": "2.08 to 2.12"}, "to_the_nearest_other_copy_Å": "2.47 to 2.55", "mean_bader_charge_e": -0.01, "work_function_eV": 5.55, "largest_move_of_a_slab_atom_Å": 0.48, "the_last_copy's_wavenumbers_cm-1": "92 109 134 175 179 198 357 372 487 813 830 845", "structure_Å": "F 2.11 2.79 2.81; P 3.27 2.07 2.04; F 2.60 0.64 2.01; F 4.21 1.81 3.28; F 8.81 7.18 3.19; P 9.14 8.30 2.13; F 8.42 9.48 2.89; F 10.60 8.65 2.63; F 8.17 2.06 2.99; P 9.12 2.33 1.77; F 9.81 3.61 2.38; F 10.27 1.32 2.13; F 7.67 5.06 2.22; P 6.17 4.86 1.80; F 5.89 3.64 2.76; F 5.53 5.97 2.70; F 3.12 5.06 2.71; P 1.94 5.87 2.04; F 0.95 5.82 3.27; F 2.56 7.30 2.32; F 4.11 9.42 2.30; P 5.63 9.77 2.04; F 6.18 8.32 2.34; F 5.91 10.41 3.45"}}, {"copies": 7, "per_nm²": 6.7, "each_further_copy_eV": {"rev-vdW-DF2": 1.53, "r²SCAN+rVV10": 0.89, "optB88-vdW": 1.45, "RPBE": 3.41, "range": "2.52 eV, 138% of their mean size (0.64 eV without RPBE)", "signs": "agree"}, "mean_of_all_copies_eV": {"rev-vdW-DF2": -0.9, "r²SCAN+rVV10": -1.33, "optB88-vdW": -0.94, "RPBE": 0.05}, "in_rev-vdW-DF2": {"copies_by_their_bonds": {"P to 1 Ni": 7}, "bonds_to_the_slab_Å": {"P–Ni": "2.06 to 2.17"}, "to_the_nearest_other_copy_Å": "2.32 to 2.41", "mean_bader_charge_e": -0.01, "work_function_eV": 5.55, "largest_move_of_a_slab_atom_Å": 0.46, "the_last_copy's_wavenumbers_cm-1": "124 137 157 165 181 209 371 398 494 824 834 864", "structure_Å": "F 8.11 1.41 2.98; P 6.81 0.93 2.25; F 6.22 0.09 3.43; F 6.01 2.26 2.62; F 7.90 3.34 1.59; P 6.94 4.59 1.45; F 6.48 4.76 2.94; F 8.21 5.54 1.60; F 2.24 7.58 2.86; P 3.41 7.51 1.81; F 4.13 8.79 2.35; F 4.26 6.42 2.55; F 6.37 7.68 1.98; P 7.93 7.95 2.07; F 8.10 7.17 3.43; F 7.89 9.35 2.81; F 4.03 3.91 3.08; P 3.58 2.71 2.18; F 3.82 1.60 3.27; F 2.02 2.77 2.42; F 0.11 8.95 2.76; P 0.47 10.02 1.65; F -0.25 11.23 2.32; F 1.94 10.22 2.17; F 1.86 5.08 3.43; P 0.81 5.17 2.26; F -0.14 4.02 2.75; F 0.02 6.37 2.89"}}, {"copies": 8, "per_nm²": 7.6, "each_further_copy_eV": {"rev-vdW-DF2": 2.11, "r²SCAN+rVV10": 1.62, "optB88-vdW": 2.01, "RPBE": 3.93, "range": "2.31 eV, 96% of their mean size (0.49 eV without RPBE)", "signs": "agree"}, "mean_of_all_copies_eV": {"rev-vdW-DF2": -0.52, "r²SCAN+rVV10": -0.96, "optB88-vdW": -0.57, "RPBE": 0.54}, "in_rev-vdW-DF2": {"copies_by_their_bonds": {"P to 1 Ni": 8}, "bonds_to_the_slab_Å": {"P–Ni": "2.08 to 2.35"}, "to_the_nearest_other_copy_Å": "2.29 to 2.36", "mean_bader_charge_e": -0.03, "work_function_eV": 5.5, "largest_move_of_a_slab_atom_Å": 0.36, "the_last_copy's_wavenumbers_cm-1": "138 162 175 211 226 238 364 411 492 780 804 851", "structure_Å": "F 9.39 8.68 3.54; P 8.30 8.08 2.57; F 7.08 8.86 3.21; F 8.04 6.79 3.45; F 1.62 6.15 3.33; P 0.84 5.49 2.13; F -0.29 6.59 2.02; F -0.01 4.54 3.04; F 4.54 3.57 3.54; P 3.46 2.97 2.57; F 2.24 3.75 3.21; F 3.20 1.68 3.45; F 7.01 1.04 3.33; P 6.24 0.38 2.13; F 5.11 1.48 2.02; F 5.38 -0.57 3.04; F 6.68 3.23 2.25; P 6.61 4.62 1.54; F 6.22 5.39 2.84; F 8.16 4.90 1.61; F -0.94 0.54 2.18; P -0.96 2.01 1.61; F -1.35 2.64 2.98; F 0.59 2.32 1.71; F 1.28 8.34 2.25; P 1.22 9.73 1.54; F 0.82 10.50 2.84; F 2.77 10.01 1.61; F 3.90 5.65 2.18; P 3.88 7.12 1.61; F 3.50 7.75 2.98; F 5.43 7.43 1.71"}}], "denser_layers": "With 9 copies PET-MAD's relaxations left no such layer: a copy rose out of contact with the slab (15 starts); a copy broke up (14 starts); two copies came within bonding distance (2 starts); one of the slab's atoms left its site (1 start). DFT didn't try that count. Beyond 6 in the cell further copies are unbound against PF3(g) in every method, so those rows are forced packings. A real layer may saturate well before that.", "lower_structures": ["In rev-vdW-DF2, with 7 in the cell, a start in which a copy rose out of contact with the slab ended 1.63 eV a cell lower, so that layer is at best metastable.", "In rev-vdW-DF2, with 8 in the cell, a start in which a copy rose out of contact with the slab ended 2.04 eV a cell lower, so that layer is at best metastable."], "whether_the_methods_agree_on_further_copies": {"margin_eV": 0.05, "on_each_member's_sign": {"agree": 6, "disagree": 2}, "on_each_pair's_order": {"agree": 25, "disagree": 0, "too_close_to_tell": 3}}, "at_equilibrium": {"about": "Which of these counts, or none, has the lowest free energy under 10 Pa of PF3 as an ideal gas. Every copy is given the last one's harmonic vibrations, or the nearest row's where that copy isn't bound as most are, with modes under 50 cm⁻¹ raised to that. The entropy of their arrangement is left out, so it's rough, and it says nothing of how fast the layer forms, or of whether it reacts instead.", "°C": [200, 300, 400], "copies": {"rev-vdW-DF2": [4, 3, 0], "r²SCAN+rVV10": [4, 4, 4], "optB88-vdW": [4, 4, 0], "RPBE": [0, 0, 0]}, "the_next_lowest_in_rev-vdW-DF2": ["3, at +0.21 eV a cell", "4, at +0.03 eV a cell", "1, at +0.12 eV a cell"]}, "run_times": ["a search for a fragment's layers with the learned potential PET-MAD (120 atoms): 4,139 s on 16 vCPUs (AMD EPYC).", "anneals by molecular dynamics, and relaxations with a learned potential, and not DFT, 8 runs (76 to 104 atoms): 98 to 128 s each on one shared H100.", "relaxations with a learned potential, and not DFT, 8 runs (76 to 104 atoms): 1 to 3 s each on one shared H100.", "rev-vdW-DF2 relaxation of a slab in our DFT code, 34 runs (72 to 104 atoms): 23 to 461 s each on 16 vCPUs (AMD EPYC, Intel Xeon).", "rev-vdW-DF2 single point on a slab in our DFT code, with a search for lower electronic states, 10 runs (72 to 104 atoms): 21 to 424 s each on 16 vCPUs (AMD EPYC).", "r²SCAN+rVV10 single point on a slab in our DFT code, with a search for lower electronic states, 9 runs (72 to 104 atoms): 89 to 233 s each on 16 vCPUs (AMD EPYC).", "optB88-vdW single point on a slab in our DFT code, with a search for lower electronic states, 9 runs (72 to 104 atoms): 32 to 81 s each on 16 vCPUs (AMD EPYC).", "RPBE single point on a slab in our DFT code, with a search for lower electronic states, 9 runs (72 to 104 atoms): 26 to 61 s each on 16 vCPUs (AMD EPYC).", "rev-vdW-DF2 force constants of an adsorbate by finite differences in our DFT code, 8 runs (76 to 104 atoms): 388 to 499 s each on 16 vCPUs (AMD EPYC)."]}